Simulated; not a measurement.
{"formula": "CrWF6", "space_group": "R-3", "property": "surface energy and band edges", "of": {"face": "(0 1 -1 2)", "termination": "F, with 2 F at 1.44 Å beneath it as cut"}, "method": {"name": "r²SCAN+U (U = 1 eV on Cr and 3 eV on W) on a slab, with HSE06 for the band edges that are marked so", "program": "dft", "known_error": "Magnets with a gap are untested, and on ten faces of other crystals ionisation energies were on average 0.8 eV too low in r²SCAN and 0.4 eV off in HSE06, and up to 1.7 and 1.1 too low. No slab in those tests had a U."}, "notes": ["The slab was started in the crystal's magnetic order, and no other was tried at the face.", "The band edges are the crystal's own, and leave out the face's states in the gap.", "The moments are sizes, for each element's outermost atoms, however deep those lie. Each is within a sphere whose radius is about 0.4 of its atom's shortest bond, so a change in that bond at the face changes the value by that alone.", "The cut isn't flat, but goes round some atoms.", "The cut breaks 7.2 Cr–F (1.91 Å) bonds per nm², for the two new faces together.", "With a U, the d or f electrons at a face may have several states, and no other was sought.", "The slab is bare and stoichiometric. A learned potential (PET-OMat) chose its cut and starting positions, from which r²SCAN+U relaxed it, with its middle held. A reconstruction may have been missed.", "The remaining notes are on the crystal's structure and ground state.", "The gap in r²SCAN+U may be too narrow, but a U on Mo or W can also open a gap in a crystal that is really a metal.", "The magnetic orders were compared without spin–orbit coupling, which is strong on W, and can change which is lowest.", "r²SCAN+U can choose the wrong magnetic order, or give one to a crystal that really has none."], "caution": "Some of these results are doubtful; see the notes after them.", "values": {"surface_energy_J_per_m2": 0.72, "ionisation_energy_eV": 6.47, "electron_affinity_eV": 4.12, "ionisation_energy_hse06_eV": 5.83, "electron_affinity_hse06_eV": 3.59, "gap_at_face_eV": 1.38, "filled_surface_states_above_valence_top_eV": 0.52, "empty_surface_states_below_conduction_bottom_eV": 0.45, "tensile_surface_stress_averaged_over_directions_N_per_m": -0.4, "outer_atoms_move_out_from_slab_middle_A": {"F": -0.16}, "moment_within_spheres_of_topmost_atoms_μB": {"Cr": 3.05, "W": 0.83}, "their_moment_within_spheres_in_the_crystal_μB": {"Cr": 2.36, "W": 1.51}}, "structure": {"cell": {"a": 5.065, "c": 13.957}, "sites": [["Cr", "3a", 0, 0, 0], ["W", "3b", 0, 0, 0.5], ["F", "18f", 0.0159, 0.3715, 0.7463]], "relaxed_in": "r²SCAN+U (U = 1 eV on Cr and 3 eV on W)", "starting_structure": "a calculated one from the Alexandria database", "slab": {"atoms": 40, "thickness_A": 18.6, "surface_cell": {"a": 5.06, "b": 5.49, "gamma": 90.0}}}, "ground_state": {"method": "r²SCAN+U", "program": "dft", "energy_above_hull_meV_per_atom": 0, "magnetic_order": "ferrimagnetic", "kind_of_order_is_decided_in_this_method": false}, "notes_on_the_results": {"notes": ["The surface energy isn't converged with thickness, or else the two slabs' spins or orbitals are in different states: a thinner slab gives 0.78 J/m².", "The gap at the face isn't converged with thickness: a thinner slab's is at most 1.01 eV.", "The values leave out spin–orbit coupling, which takes the crystal's gap from 2.36 to 2.22 eV, and can move both band edges.", "The remaining notes are on the crystal's structure and ground state.", "The magnetic order is undecided, since the lowest states are too close to rank with confidence."]}, "run_times": {"this_property": ["The learned potential PET-OMat, first guess at the structure, which DFT may not use (8 atoms): 9 s on 4 vCPUs (AMD EPYC).", "The learned potential PET-OMat, screening and relaxations of candidate slabs, 3 runs (at most 96 atoms): from 52 s (1 face) to 9.7 min (14 faces) on 16 vCPUs (AMD EPYC), summing to 13 min.", "r²SCAN+U relaxation in a fixed cell, 6 runs (spin-polarised, cell with vacuum): from 33 s (24 atoms, 12 k-points, 8 steps) to 92 s (48 atoms, 12 k-points, 6 steps) on 16 vCPUs (AMD EPYC), summing to 5.2 min.", "r²SCAN+U single point, 9 runs (spin-polarised, cell with vacuum): from 15 s (24 atoms, 9 k-points) to 44 s (56 atoms, 12 k-points) on 16 vCPUs (AMD EPYC), summing to 4.6 min.", "r²SCAN+U single point, 3 runs (8 atoms, spin-polarised): from 12 s (108 k-points) to 14 s (120 k-points) on 4 vCPUs (AMD EPYC), summing to 40 s.", "r²SCAN+U single point with band energies, 3 runs (spin-polarised, cell with vacuum): from 72 s (48 atoms, 12 k-points, bands at 29 k-points) to 2.2 min (56 atoms, 12 k-points, bands at 29 k-points) on 16 vCPUs (AMD EPYC), summing to 4.9 min.", "r²SCAN+U single point with band energies (8 atoms, 4×4×4 k-mesh, bands at 1 k-point, spin-polarised): 7 s on 4 vCPUs (AMD EPYC).", "HSE06 single point with band energies (8 atoms, 4×4×4 k-mesh, bands at 1 k-point, spin-polarised): 17 s on 16 vCPUs (AMD EPYC).", "PBEsol+U single point (8 atoms, 3×3×3 k-mesh, spin-polarised): 4 s on 4 vCPUs (AMD EPYC).", "HSE06 single point (8 atoms, 4×4×4 k-mesh, spin-polarised): 25 s on 16 vCPUs (AMD EPYC).", "HSE06 single point, 3 runs (spin-polarised, cell with vacuum): from 87 s (24 atoms, 9 k-points) to 2.6 min (40 atoms, 6 k-points) on 16 vCPUs (AMD EPYC), summing to 5.7 min.", "Together these used 9.1 vCPU-hours.", "These runs were for 3 cuts of its faces together."]}}